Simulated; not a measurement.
{"formula": "MgZr3N", "space_group": "Pm-3m", "property": "phonon spectrum", "method": {"name": "harmonic phonons by finite displacements in r²SCAN", "program": "The DFT code for the forces and phonopy 4.13 for the interpolation, with our own scripts for the force constants and sums", "known_error": "In our tests on crystals that r²SCAN makes metals without moments, the entropy at 298 K was typically 2% from the measured one and at worst 13% too low (13 crystals), the highest optical frequency at Γ, without any longitudinal shift, typically 4% and at worst 14% (14), and the zone's boundary wasn't tested."}, "notes": ["The force constants are from frozen waves at 6 distinct wavevectors, on a superlattice that is at least 15 Å across. The softest waves were calculated again with more k-points.", "The electrons are smeared by 0.15 eV, which weakens any anomaly that comes from the Fermi surface.", "The sums over the modes are given whether or not the crystal survives to each temperature, and leave out anharmonicity, thermal expansion and the electrons' part.", "The k-points can move a metal's low modes far: in our tests a denser mesh raised one by half in one metal, and made a large imaginary one real in another.", "An instability that the Fermi surface causes between the calculated wavevectors could be missed, as could a weak one to a uniform strain.", "The Debye temperature is that of a Debye spectrum with the same mean frequency, and can lie far from the usual one, which rests on the sound waves.", "The dispersion's lines are in the reciprocal axes of the conventional cell, and run from Γ up to the wave that doubles the primitive cell. A point with * is interpolated, which is least sure for the lowest branches, and can make a real mode imaginary."], "structure": {"cell": {"a": 4.518}, "sites": [["Mg", "1a", 0, 0, 0], ["Zr", "3c", 0, 0.5, 0.5], ["N", "1b", 0.5, 0.5, 0.5]], "relaxed_in": "r²SCAN", "starting_structure": "a calculated one, made by putting other elements into a structure from the Materials Project or the Crystallography Open Database and relaxing it with the learned potential PET-OMat"}, "values": {"has_imaginary_modes": false, "highest_frequency_cm-1": 517, "optical_frequencies_at_gamma_cm-1": [164, 164, 164, 188, 188, 188, 252, 252, 252, 517, 517, 517], "frequencies_at_zone_boundary_cm-1": {"M": [25, 108, 108, 131, 141, 141, 179, 191, 245, 255, 258, 258, 486, 486, 486], "R": [78, 78, 78, 155, 155, 155, 190, 190, 269, 274, 274, 274, 487, 487, 487], "X": [115, 115, 126, 126, 128, 151, 177, 177, 214, 257, 257, 258, 497, 503, 503]}, "dispersion_cm-1": {"(ζ, 0, 0)": {"ζ = 0": [0, 0, 0, 164, 164, 164, 188, 188, 188, 252, 252, 252, 517, 517, 517], "ζ = 1/8*": [36, 36, 53, 165, 165, 170, 182, 184, 184, 253, 253, 253, 515, 516, 516], "ζ = 1/4*": [67, 67, 96, 162, 162, 168, 177, 177, 186, 254, 254, 256, 509, 511, 511], "ζ = 3/8*": [94, 94, 121, 146, 146, 156, 176, 176, 205, 256, 256, 258, 501, 506, 506], "ζ = 1/2": [115, 115, 126, 126, 128, 151, 177, 177, 214, 257, 257, 258, 497, 503, 503]}, "(ζ, ζ, 0)": {"ζ = 0": [0, 0, 0, 164, 164, 164, 188, 188, 188, 252, 252, 252, 517, 517, 517], "ζ = 1/8*": [42, 49, 77, 164, 165, 172, 179, 181, 183, 253, 254, 254, 512, 514, 515], "ζ = 1/4": [69, 84, 122, 135, 164, 164, 168, 177, 202, 255, 257, 259, 500, 505, 506], "ζ = 3/8*": [54, 112, 114, 118, 148, 154, 177, 180, 232, 256, 259, 261, 490, 492, 493], "ζ = 1/2": [25, 108, 108, 131, 141, 141, 179, 191, 245, 255, 258, 258, 486, 486, 486]}, "(ζ, ζ, ζ)": {"ζ = 0": [0, 0, 0, 164, 164, 164, 188, 188, 188, 252, 252, 252, 517, 517, 517], "ζ = 1/8*": [54, 54, 91, 163, 163, 169, 177, 182, 182, 254, 254, 254, 510, 513, 513], "ζ = 1/4*": [86, 86, 128, 132, 146, 146, 178, 178, 215, 257, 262, 262, 498, 499, 499], "ζ = 3/8*": [83, 83, 93, 149, 152, 152, 181, 181, 253, 264, 270, 270, 488, 488, 490], "ζ = 1/2": [78, 78, 78, 155, 155, 155, 190, 190, 269, 274, 274, 274, 487, 487, 487]}}, "density_of_states": {"bin_width_cm-1": 40, "percent_of_modes": [0, 5, 13, 18, 19, 4, 21, 0, 0, 0, 0, 0, 20]}, "mean_frequency_cm-1": 238, "mean_frequency_by_element_cm-1": {"Mg": 251, "Zr": 155, "N": 471}, "debye_temperature_of_the_mean_frequency_K": 456, "widest_gap_cm-1": 212, "branch_groups": [{"branches": 12, "range_cm-1": [0, 274], "kinetic_energy_percent": {"Zr": 73, "Mg": 25}}, {"branches": 3, "range_cm-1": [486, 517], "kinetic_energy_percent": {"N": 92}}], "zero_point_energy_meV_per_atom": 44.2, "vibrational_free_energy_meV_per_atom": {"50 K": 44, "100 K": 41, "200 K": 27, "298 K": 3, "600 K": -111, "1000 K": -320}, "vibrational_entropy_J_per_K_mol_atoms": {"50 K": 2.1, "100 K": 8.1, "200 K": 19.2, "298 K": 27.5, "600 K": 43.7, "1000 K": 56.1}, "isochoric_heat_capacity_J_per_K_mol_atoms": {"50 K": 5.0, "100 K": 12.5, "200 K": 19.3, "298 K": 21.9, "600 K": 24.1, "1000 K": 24.6}, "isochoric_specific_heat_at_298_K_J_per_g_K": 0.35, "mean_on_site_force_constant_N_per_m": {"Mg": 92, "Zr": 158, "N": 190}, "rms_displacement_along_one_axis_at_298_K_Å": {"Mg": 0.081, "Zr": 0.076, "N": 0.071}, "rms_displacement_along_one_axis_at_0_K_Å": {"Mg": 0.054, "Zr": 0.038, "N": 0.054}}, "ground_state": {"method": "r²SCAN", "program": "dft", "energy_above_hull_meV_per_atom": 34, "magnetic_order": "none"}, "notes_on_the_results": {"notes": ["The zone's boundary is listed only where a wave doubles the cell. The softest mode there has 100% of its kinetic energy on Zr. Zr moves furthest."]}, "run_times": {"this_property": ["r²SCAN single point, 2 runs (5 atoms): 10 s (1,024 k-points) and 16 s (3,456 k-points) on 4 vCPUs (Intel Xeon).", "r²SCAN single point, 17 runs: from 14 s (5 atoms, 1,024 k-points) to 3.4 min (10 atoms, 1,728 k-points) on 16 vCPUs, summing to 17 min.", "phonopy, phonon spectrum and thermal properties from given force constants (5 atoms): 2 s on 4 vCPUs (AMD EPYC).", "phonopy, phonon density of states from given force constants (5 atoms): 2 s on 4 vCPUs (AMD EPYC).", "phonopy, phonon dispersion from given force constants (5 atoms): 2 s on 4 vCPUs (AMD EPYC).", "Together these used 4.5 vCPU-hours."]}}